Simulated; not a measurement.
{"formula": "Y3Au7Al4", "space_group": "C2/m", "property": "Mössbauer parameters", "of": {"nucleus": "197Au"}, "method": {"name": "r²SCAN", "program": "dft", "known_error": "Those of linear gold(I) were 11 to 38% too small, and those of square-planar gold(III) up to 1.9 mm/s off, most of all where the measured one is near zero."}, "notes": ["Spin–orbit coupling is left out, which can move the gradients at and beside Au. In our tests it moved some heavy elements' by next to nothing, and Bi's in Bi₂Se₃ by over half.", "Where the asymmetry is near 1, the signs and Vzz's axis say little.", "The line was fitted to shifts from −1.47 to +2.45 mm/s, so one outside that range may be further off."], "caution": "Some of these results are doubtful; see the notes after them.", "structure": {"cell": {"a": 16.263, "b": 4.345, "c": 9.463, "beta": 125.68}, "sites": [["Y", "2a", 0, 0, 0], ["Y", "4i", 0.3182, 0, 0.3236], ["Au", "2c", 0, 0, 0.5], ["Au", "4i", 0.137, 0, 0.4014], ["Au", "4i", 0.3166, 0, 0.9416], ["Au", "4i", 0.4961, 0, 0.271], ["Al", "4i", 0.1297, 0, 0.8534], ["Al", "4i", 0.3249, 0, 0.6833]], "relaxed_in": "r²SCAN", "starting_structure": "a calculated one from the Alexandria database"}, "values": {"sites": {"Au1": {"isomer_shift_mm_per_s": null, "quadrupole_splitting_mm_per_s": 0.92, "Vzz_1e21_V_per_m2": 7.66, "asymmetry": 0.9, "Vzz_axis": "along b"}, "Au2": {"isomer_shift_mm_per_s": null, "quadrupole_splitting_mm_per_s": -0.99, "Vzz_1e21_V_per_m2": -9.18, "asymmetry": 0.34, "Vzz_axis": "along b"}, "Au3": {"isomer_shift_mm_per_s": null, "quadrupole_splitting_mm_per_s": -1.76, "Vzz_1e21_V_per_m2": -16.1, "asymmetry": 0.41, "Vzz_axis": "towards a neighbouring Au"}, "Au4": {"isomer_shift_mm_per_s": null, "quadrupole_splitting_mm_per_s": -1.92, "Vzz_1e21_V_per_m2": -16.7, "asymmetry": 0.73, "Vzz_axis": "at 35° to its shortest bond (to Al)"}}}, "ground_state": {"method": "r²SCAN", "program": "dft", "energy_above_hull_meV_per_atom": 48, "magnetic_order": "none"}, "notes_on_the_results": {"notes": ["The parameters are for atoms at rest. Velocities are for the γ ray of 77.3 keV. The splitting has the sign of eQVzz, for the ground level's tabulated quadrupole moment Q of +547 mb (Stone, IAEA, INDC(NDS)-0833, 2021). A site's number counts its element's sites in the structure's order.", "At Au1 the isomer shift comes out as +2.71 mm/s.", "At Au1, a coarser mesh of k-points changes the quadrupole splitting by 0.06 mm/s.", "At Au2 the isomer shift comes out as +4.63 mm/s.", "At Au2, a coarser mesh of k-points changes the quadrupole splitting by 0.06 mm/s.", "At Au3 the isomer shift comes out as +4.57 mm/s.", "At Au4 the isomer shift comes out as +2.51 mm/s.", "By Löwdin's projections in the DFT code, Au2's d orbitals hold 9.58 electrons, and dxy + dx²−y² − (dxz + dyz)/2 − dz² is +0.02, with z along the axis of Vzz; Au3's d orbitals hold 9.57 electrons, and dxy + dx²−y² − (dxz + dyz)/2 − dz² is +0.01, with z along the axis of Vzz; Au4's d orbitals hold 9.62 electrons, and dxy + dx²−y² − (dxz + dyz)/2 − dz² is +0.02, with z along the axis of Vzz. These counts move charge from anions to cations, so they compare only between sites with like neighbours, and to about 0.03 electron. A positive imbalance makes Vzz more positive, but uneven p orbitals, which aren't counted, often outweigh it.", "The isomer shift is against a source in Pt, from the density at the nucleus by a straight line that is fitted to the measured shifts of 12 sites. It misses those by nearly a fifth of their range, so the shift isn't given as a value."]}, "run_times": {"this_property": ["r²SCAN single point with electric field gradients (14 atoms, 675 k-points): 58 s on 16 vCPUs (Intel Xeon).", "r²SCAN single point with electric field gradients on a coarser k-mesh as a check (14 atoms, 324 k-points): 99 s on 4 vCPUs (Intel Xeon).", "r²SCAN single point (14 atoms, 324 k-points): 16 s on 16 vCPUs (AMD EPYC).", "Together these used 26 vCPU-minutes."]}}